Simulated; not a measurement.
{"formula": "Bi4Ta2O11", "space_group": "P-1", "property": "electric field gradients and quadrupole couplings", "method": {"name": "r²SCAN", "program": "dft", "known_error": "In our tests on 74 crystals, 83 quadrupole couplings of various elements lay typically 10% from the measured ones, and within 25% four times in five, though small ones can be far off."}, "notes": ["The gradients are for atoms at rest. Vzz is the tensor's principal value of largest size. A coupling is the size of eQVzz/h, for the isotope's tabulated quadrupole moment Q (Stone, IAEA, INDC(NDS)-0833, 2021, and for Bi arXiv:2503.19488). A site's number counts its element's sites in the structure's order. The gradients are calculated with harder PAW data than usual, which can change the gradients at elements other than Bi by about a tenth.", "Spin–orbit coupling is left out, which can move the gradients at and beside Bi and Ta. In our tests it moved some heavy elements' by next to nothing, and Bi's in Bi₂Se₃ by over half.", "The remaining notes are on the crystal's structure and ground state.", "With spin–orbit coupling a gap in r²SCAN is usually too narrow, so it needn't be nearer the real one than the gap without."], "caution": "Some of these results are doubtful; see the notes after them.", "values": {"sites": {"Bi1": {"Vzz_1e21_V_per_m2": -68.5, "asymmetry": 0.15, "Vzz_axis": "at 21° to its shortest bond (to O)", "isotope": "209Bi", "quadrupole_coupling_size_MHz": 699, "highest_NQR_line_MHz": 116}, "Bi2": {"Vzz_1e21_V_per_m2": -61.7, "asymmetry": 0.22, "Vzz_axis": "at 17° to its shortest bond (to O)", "isotope": "209Bi", "quadrupole_coupling_size_MHz": 630, "highest_NQR_line_MHz": 105}, "Bi3": {"Vzz_1e21_V_per_m2": 12.0, "asymmetry": 0.81, "Vzz_axis": "at 67° to its shortest bond (to O)", "isotope": "209Bi", "quadrupole_coupling_size_MHz": 122, "highest_NQR_line_MHz": 19.3}, "Bi4": {"Vzz_1e21_V_per_m2": -11.8, "asymmetry": 0.48, "Vzz_axis": "at 26° to its shortest bond (to O)", "isotope": "209Bi", "quadrupole_coupling_size_MHz": 121, "highest_NQR_line_MHz": 19.7}, "Ta1": {"Vzz_1e21_V_per_m2": -4.12, "asymmetry": 0.62, "isotope": "181Ta", "quadrupole_coupling_size_MHz": 316, "highest_NQR_line_MHz": 64.9}, "Ta2": {"Vzz_1e21_V_per_m2": 8.79, "asymmetry": 0.39, "isotope": "181Ta", "quadrupole_coupling_size_MHz": 673, "highest_NQR_line_MHz": 142}, "O1": {"Vzz_1e21_V_per_m2": 6.02, "asymmetry": 0.62, "isotope": "17O", "quadrupole_coupling_size_MHz": 3.72, "highest_NQR_line_MHz": 1.05}, "O2": {"Vzz_1e21_V_per_m2": 6.05, "asymmetry": 0.46, "isotope": "17O", "quadrupole_coupling_size_MHz": 3.75, "highest_NQR_line_MHz": 1.08}, "O3": {"Vzz_1e21_V_per_m2": 3.28, "asymmetry": 0.2, "isotope": "17O", "quadrupole_coupling_size_MHz": 2.03, "highest_NQR_line_MHz": 0.604}, "O4": {"Vzz_1e21_V_per_m2": 3.24, "asymmetry": 0.15, "isotope": "17O", "quadrupole_coupling_size_MHz": 2.0, "highest_NQR_line_MHz": 0.598}, "O5": {"Vzz_1e21_V_per_m2": 3.41, "asymmetry": 0.39, "isotope": "17O", "quadrupole_coupling_size_MHz": 2.11, "highest_NQR_line_MHz": 0.616}, "O6": {"Vzz_1e21_V_per_m2": 3.23, "asymmetry": 0.34, "isotope": "17O", "quadrupole_coupling_size_MHz": 2.0, "highest_NQR_line_MHz": 0.586}, "O7": {"Vzz_1e21_V_per_m2": -1.45, "asymmetry": 0.04, "isotope": "17O", "quadrupole_coupling_size_MHz": 0.895, "highest_NQR_line_MHz": 0.268}, "O8": {"Vzz_1e21_V_per_m2": 2.24, "asymmetry": 0.6, "isotope": "17O", "quadrupole_coupling_size_MHz": 1.39, "highest_NQR_line_MHz": 0.393}, "O9": {"Vzz_1e21_V_per_m2": -2.18, "asymmetry": 0.82, "isotope": "17O", "quadrupole_coupling_size_MHz": 1.35, "highest_NQR_line_MHz": 0.367}, "O10": {"Vzz_1e21_V_per_m2": -1.74, "asymmetry": 0.34, "isotope": "17O", "quadrupole_coupling_size_MHz": 1.08, "highest_NQR_line_MHz": 0.317}, "O11": {"Vzz_1e21_V_per_m2": 2.13, "asymmetry": 0.06, "isotope": "17O", "quadrupole_coupling_size_MHz": 1.32, "highest_NQR_line_MHz": 0.395}}}, "structure": {"cell": {"a": 6.614, "b": 7.667, "c": 9.943, "alpha": 79.01, "beta": 89.57, "gamma": 89.87}, "sites": [["Bi", "2i", 0.0679, 0.0488, 0.3168], ["Bi", "2i", 0.1093, 0.5459, 0.3316], ["Bi", "2i", 0.249, 0.8733, 0.023], ["Bi", "2i", 0.2646, 0.375, 0.0196], ["Ta", "2i", 0.4105, 0.2025, 0.6907], ["Ta", "2i", 0.4155, 0.7031, 0.6864], ["O", "2i", 0.0409, 0.0874, 0.1048], ["O", "2i", 0.0949, 0.6132, 0.1179], ["O", "2i", 0.1315, 0.2574, 0.6513], ["O", "2i", 0.1315, 0.6566, 0.6732], ["O", "2i", 0.2832, 0.2692, 0.2623], ["O", "2i", 0.2862, 0.8542, 0.2628], ["O", "2i", 0.3428, 0.9464, 0.7131], ["O", "2i", 0.3884, 0.1756, 0.8947], ["O", "2i", 0.4125, 0.6333, 0.9013], ["O", "2i", 0.482, 0.4538, 0.6848], ["O", "2i", 0.494, 0.7825, 0.4998]], "relaxed_in": "r²SCAN", "starting_structure": "a calculated one from the Materials Project"}, "ground_state": {"method": "r²SCAN", "program": "dft", "energy_above_hull_meV_per_atom": 0, "magnetic_order": "none"}, "notes_on_the_results": {"notes": ["By Löwdin's projections, Bi1's p orbital along the axis of Vzz holds 0.69 electrons, and the two across it 0.50 each on average; Bi2's p orbital along the axis of Vzz holds 0.66 electrons, and the two across it 0.51 each on average; Bi3's p orbital along the axis of Vzz holds 0.51 electrons, and the two across it 0.53 each on average. These counts move charge from anions to cations, so they compare only between sites with like neighbours, and to about 0.03 electron. So small an imbalance says little about the gradient.", "Where the asymmetry is near 1, Vzz's sign and axis say little.", "The remaining notes are on the crystal's structure and ground state.", "The ground state's band edges weren't searched for again with spin–orbit coupling, so its gap with that may be too wide.", "Without spin–orbit coupling, a wide gap in r²SCAN of an oxide of Bi is typically within about 10% of the measured edge of absorption."]}, "run_times": {"this_property": ["r²SCAN single point with electric field gradients (34 atoms, 90 k-points, 800 eV cutoff): 60 s on 16 vCPUs (AMD EPYC).", "r²SCAN single point (34 atoms, 90 k-points): 22 s on 16 vCPUs (AMD EPYC).", "Together these used 22 vCPU-minutes."]}}